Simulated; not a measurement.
{"formula": "Na2PaBr6", "space_group": "P-31c", "property": "orbital make-up of the electronic states", "method": {"name": "r²SCAN+rVV10, with Löwdin's projections of the states", "program": "our DFT code", "known_error": "In our tests on 61 crystals, our DFT code and VASP agreed within 0.05 eV on a centre and 1 point on a share nine times in ten, but another choice of orbitals often changes a share by 10 to 60% of itself, and typically moves a centre by 0.1 eV, or by 0.3 for an early metal's d and 0.7 for a metal's p."}, "notes": ["Our DFT code projects the states on free atoms' orbitals, made orthogonal by Löwdin's method, and our own script averages over energy, so counts and shares are approximate.", "A shell's centre is the mean energy of the middle 80% of its filled states, over all its element's atoms, and its marks are the means around their 10% and 90% points. Its count includes its share of the bonds, so a formally empty shell has one too.", "Energies are from the valence-band top, and states are counted down to −12 eV, or −17 for Pa 6d and Br 4p. A shell may have gaps between its marks, so its centre is a mean and needn't be a level. Weight in a distant band can pull a mark far out, and the centre too.", "In reality the 5f states of Pa are much changed by spin–orbit coupling and by correlation, which are left out, so their figures are only a rough guide.", "The shares of the highest filled and the lowest empty state are means over any states that are degenerate with them. Those within 0.3 eV can differ, since a flatter band nearby can outweigh that state.", "The rest of the states lies in shells that aren't named, such as most elements' outer s, or in no orbital, as between the atoms. Most metals' empty p shells aren't projected on, so their neighbours' counts and shares take in part of that weight.", "The d shell of Pa is wide enough to take in part of the neighbours' states, so its weight in the filled states can be too high.", "These states are calculated without spin–orbit coupling, which would split Br 4p.", "The remaining notes are on the crystal's structure and ground state.", "Few compounds of Pa have been made, so a missing competing phase is likelier than usual.", "A partly filled 5f shell has several states in r²SCAN, and a calculation can end in one that is up to 0.1 eV per atom above the lowest, with another gap and another ranking of the magnetic orders.", "r²SCAN puts the filled 5f levels of protactinium too high and the empty ones too low, so the real gap may be much wider than r²SCAN's, as it was by 1.5 to 2 eV in our tests of three dioxides.", "With spin–orbit coupling a gap in r²SCAN+rVV10 is usually too narrow, so it needn't be nearer the real one than the gap without.", "r²SCAN+rVV10 can choose the wrong magnetic order, or give one to a crystal that really has none."], "caution": "The crystal's structure or ground state is in some doubt; see the notes after the results.", "values": {"filled_shells": {"Pa 6d": {"electrons_per_atom": 2.2, "centre_eV": null, "lower_mark_eV": null, "upper_mark_eV": -3.4}, "Pa 5f": {"electrons_per_atom": 1.8, "centre_eV": -1.29, "lower_mark_eV": -3.3, "upper_mark_eV": 0.0}, "Br 4p": {"electrons_per_atom": 5.4, "centre_eV": -3.38, "lower_mark_eV": -4.4, "upper_mark_eV": -2.6}}, "shares_within_0.3_eV_of_the_valence_band_top_percent": {"Pa 5f": 100}, "shares_within_0.3_eV_of_the_conduction_band_bottom_percent": {"Pa 5f": 86, "Br 4p": 11, "the rest": 2}, "shares_of_the_highest_filled_state_percent": {"Pa 5f": 100}, "shares_of_the_lowest_empty_state_percent": {"Pa 5f": 87, "Br 4p": 10, "the rest": 3}, "other_spins_edge_below_the_valence_band_top_eV": 2.4, "other_spins_edge_above_the_conduction_band_bottom_eV": 0.38, "top_and_bottom_have_opposite_spins": false}, "structure": {"cell": {"a": 7.276, "c": 12.608}, "sites": [["Na", "2a", 0, 0, 0.25], ["Na", "2c", "1/3", "2/3", 0.25], ["Pa", "2d", "2/3", "1/3", 0.25], ["Br", "12i", 0.0153, 0.3477, 0.6238]], "relaxed_in": "r²SCAN+rVV10", "starting_structure": "a guess, made by putting other elements into another crystal's structure, and relaxing or resizing it with learned potentials"}, "ground_state": {"method": "r²SCAN+rVV10", "program": "our DFT code", "energy_above_hull_meV_per_atom": 0, "magnetic_order": "ferromagnetic", "kind_of_order_is_decided_in_this_method": false}, "notes_on_the_results": {"notes": ["Part of Pa 6d lies far down, among the s bands, which pull its lower mark down to −15.6 eV, and can pull its centre too, which comes out at −5.71 eV, so neither is given as a value.", "The remaining notes are on the crystal's structure and ground state.", "The ground state's moments on protactinium are the spins alone, without the orbital moments that spin–orbit coupling brings. The real moments on protactinium, and their order, may be quite different, or they may vanish.", "The magnetic order is undecided, since the lowest states are too close to rank with confidence. The spins lie 7.3 Å or more apart and hardly couple, so they would be paramagnetic at all but the lowest temperatures."]}, "run_times": {"this_property": ["Our DFT code, r²SCAN+rVV10 single point with density of states (18 atoms, 48 k-points, 405-point k-mesh for the density of states, spin-polarised): 1.7 min on 16 vCPUs (Intel Xeon)."]}}